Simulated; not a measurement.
{"formula": "C2H16N2Na4O16P4Zn", "space_group": "P-1", "property": "Bader charges", "method": {"name": "r²SCAN+rVV10, with Bader's analysis of the density", "program": "our DFT code", "known_error": "In our tests on over 100 crystals, our DFT code's and VASP's mean charges of an element differed by 0.01 e in the median, and by about 0.3 e at most, in perchlorates, where our DFT code's match a calculation with all the electrons."}, "notes": ["Sites are numbered by element in the order of the structure's list, and are given only where an element's atoms differ by 0.05 e or more.", "A Bader charge is not an oxidation state: in a salt it's usually smaller, and in an alloy it also counts how the atoms share the space.", "Our own script averages the atoms' charges, and gives any maximum of the density on a bond between two like atoms of a non-metal or metalloid to those atoms.", "The remaining notes are on the crystal's structure and ground state.", "The gap in r²SCAN+rVV10 is typically 20 to 30% too narrow, by our tests."], "structure": {"cell": {"a": 5.499, "b": 6.095, "c": 12.282, "alpha": 92.63, "beta": 93.39, "gamma": 93.92}, "sites": [["Na", "2i", 0.0096, 0.5886, 0.8117], ["Na", "2i", 0.3923, 0.4018, 0.3876], ["Zn", "1a", 0, 0, 0], ["C", "2i", 0.4593, 0.9422, 0.2091], ["P", "2i", 0.1478, 0.8958, 0.2518], ["P", "2i", 0.4992, 0.1976, 0.1377], ["O", "2i", 0.0083, 0.8189, 0.1422], ["O", "2i", 0.0797, 0.1125, 0.3033], ["O", "2i", 0.1396, 0.7027, 0.3279], ["O", "2i", 0.2587, 0.2351, 0.0741], ["O", "2i", 0.2808, 0.8484, 0.5482], ["O", "2i", 0.2929, 0.3106, 0.5603], ["O", "2i", 0.2876, 0.821, 0.9365], ["O", "2i", 0.4358, 0.6248, 0.7721], ["N", "2i", 0.484, 0.2466, 0.8623], ["H", "2i", 0.1471, 0.3243, 0.6014], ["H", "2i", 0.1391, 0.8436, 0.5933], ["H", "2i", 0.2199, 0.8061, 0.4732], ["H", "2i", 0.3066, 0.1511, 0.5516], ["H", "2i", 0.3027, 0.2249, 0.8806], ["H", "2i", 0.407, 0.7442, 0.0658], ["H", "2i", 0.41, 0.0444, 0.7202], ["H", "2i", 0.5045, 0.6048, 0.1778]], "relaxed_in": "r²SCAN+rVV10", "starting_structure": "a measured one from the Crystallography Open Database"}, "values": {"mean_charges_e": {"Na": 0.89, "Zn": 1.46, "C": -0.9, "P": 3.67, "O": -1.48, "N": -1.2, "H": 0.52}, "charges_of_unlike_sites_e": {"O1": -1.53, "O2": -1.57, "O3": -1.57, "O4": -1.55, "O5": -1.26, "O6": -1.28, "O7": -1.55, "O8": -1.56, "H1": 0.62, "H2": 0.63, "H3": 0.62, "H4": 0.62, "H5": 0.51, "H6": 0.51, "H7": 0.09, "H8": 0.52}, "mean_basin_volumes_Å3": {"Na": 8.6, "Zn": 8.8, "C": 10.1, "P": 3.4, "O": 16.9, "N": 11.9, "H": 2.3}}, "ground_state": {"method": "r²SCAN+rVV10", "program": "our DFT code", "energy_above_hull_meV_per_atom": 81, "magnetic_order": "none"}, "run_times": {"this_property": ["Our DFT code, r²SCAN+rVV10 single point with Bader charges (45 atoms, 108 k-points): 28 s on 16 vCPUs (AMD EPYC)."]}}